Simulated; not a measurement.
{"formula": "C5H9Al3FN2O12P3", "space_group": "P-1", "property": "Bader charges", "method": {"name": "r²SCAN+rVV10, with Bader's analysis of the density", "program": "our DFT code", "known_error": "In our tests on over 100 crystals, our DFT code's and VASP's mean charges of an element differed by 0.01 e in the median, and by about 0.3 e at most, in perchlorates, where our DFT code's match a calculation with all the electrons."}, "notes": ["Sites are numbered by element in the order of the structure's list, and are given only where an element's atoms differ by 0.05 e or more.", "A Bader charge is not an oxidation state: in a salt it's usually smaller, and in an alloy it also counts how the atoms share the space.", "Our own script averages the atoms' charges, and gives any maximum of the density on a bond between two like atoms of a non-metal or metalloid to those atoms.", "The remaining notes are on the crystal's structure and ground state.", "The gap in r²SCAN+rVV10 is typically 20 to 30% too narrow, by our tests."], "values": {"mean_charges_e": {"N": -1.33, "H": 0.12, "Al": 2.61, "C": 0.5, "P": 3.92, "O": -1.63, "F": -0.91}, "charges_of_unlike_sites_e": {"H1": 0.08, "H2": 0.19, "H3": 0.1, "H4": 0.08, "H5": 0.12, "H6": 0.08, "H7": 0.09, "H8": 0.17, "H9": 0.18, "C1": 1.07, "C2": 0.29, "C3": 0.31, "C4": 0.42, "C5": 0.41}, "mean_basin_volumes_Å3": {"N": 11.6, "H": 5.8, "Al": 3.4, "C": 10.2, "P": 2.7, "O": 17.3, "F": 12.9}}, "structure": {"cell": {"a": 9.012, "b": 9.198, "c": 9.282, "alpha": 75.03, "beta": 87.31, "gamma": 90.09}, "sites": [["N", "2i", 0.1117, 0.0548, 0.2994], ["N", "2i", 0.1201, 0.2034, 0.4454], ["H", "2i", 0.0383, 0.6755, 0.4645], ["H", "2i", 0.0659, 0.7919, 0.6943], ["H", "2i", 0.0619, 0.0185, 0.8071], ["H", "2i", 0.0973, 0.8637, 0.2213], ["H", "2i", 0.1059, 0.0361, 0.0804], ["H", "2i", 0.123, 0.4298, 0.4481], ["H", "2i", 0.134, 0.2982, 0.6247], ["H", "2i", 0.3204, 0.9459, 0.3498], ["H", "2i", 0.3278, 0.1321, 0.543], ["Al", "2i", 0.1613, 0.6202, 0.0742], ["Al", "2i", 0.3886, 0.6146, 0.6562], ["Al", "2i", 0.4318, 0.1327, 0.913], ["C", "2i", 0.0392, 0.1623, 0.3452], ["C", "2i", 0.059, 0.979, 0.1908], ["C", "2i", 0.0819, 0.3219, 0.5179], ["C", "2i", 0.2429, 0.0275, 0.3712], ["C", "2i", 0.2481, 0.1207, 0.4634], ["P", "2i", 0.1899, 0.3799, 0.9092], ["P", "2i", 0.3572, 0.8326, 0.8505], ["P", "2i", 0.3802, 0.6248, 0.3273], ["O", "2i", 0.0255, 0.3696, 0.8765], ["O", "2i", 0.2014, 0.4428, 0.047], ["O", "2i", 0.2011, 0.7633, 0.9124], ["O", "2i", 0.2455, 0.6445, 0.2304], ["O", "2i", 0.2632, 0.4916, 0.7729], ["O", "2i", 0.2557, 0.2256, 0.9342], ["O", "2i", 0.32, 0.6475, 0.4778], ["O", "2i", 0.3478, 0.0032, 0.8105], ["O", "2i", 0.3913, 0.7845, 0.7044], ["O", "2i", 0.4347, 0.4619, 0.3505], ["O", "2i", 0.4699, 0.7659, 0.966], ["O", "2i", 0.5044, 0.7364, 0.2642], ["F", "2i", 0.3927, 0.9795, 0.0858]], "relaxed_in": "r²SCAN+rVV10", "starting_structure": "a measured one from the Crystallography Open Database"}, "ground_state": {"method": "r²SCAN+rVV10", "program": "our DFT code", "energy_above_hull_meV_per_atom": 91, "magnetic_order": "none"}, "run_times": {"this_property": ["Our DFT code, r²SCAN+rVV10 single point with Bader charges (70 atoms, 60 k-points): 80 s on 16 vCPUs (AMD EPYC)."]}}